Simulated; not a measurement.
{"series": "Ions by the loss of OMe from AlH₃₋ₙ(OMe)ₙ, in the gas", "what_changes": "the number of H ligands that OMe replaces, n", "about": "These values are gathered from the members' own records, and the series may have further members that aren't given here. A pair of members is compared in the methods that have both. The methods disagree on it if two put it in opposite orders, each by more than any stated margin, and it's otherwise too close to tell if one is within that margin. Signs are counted likewise. A percentage is null where the mean size is within the margin. Agreement between methods doesn't show that they're right.", "quantities": [{"quantity": "the threshold at 0 K of dissociative attachment, with the electron on what is lost, in eV", "methods_and_checks": ["A threshold is the least energy that an electron has to bring for the parts at rest, with no barrier or resonance calculated, and a negative one means that the step gives out energy. Single points in PySCF, in a triple-zeta basis with diffuse functions (quadruple zeta for CCSD(T)), on ωB97X-D3(BJ) structures, with a shared spin–orbit shift and, unless the value is vertical, zero-point energy. A member may never have been made. Each ion has the lowest form that any start reached. Other isomers weren't searched for, and may lie lower. Thresholds of attachment aren't checked against measurements."], "members": [{"member": "e⁻ + AlH2(OMe) → AlH2 + OCH3⁻", "ωB97M-V": 3.5, "PBE0-D3(BJ)": 3.26, "r²SCAN-D4": 3.26, "B2GP-PLYP-D3(BJ)": 3.46, "CCSD(T)": 3.47}, {"member": "e⁻ + AlH(OMe)2 → AlH(OMe) + OCH3⁻", "ωB97M-V": 3.48, "PBE0-D3(BJ)": 3.24, "r²SCAN-D4": 3.22, "B2GP-PLYP-D3(BJ)": 3.44, "CCSD(T)": 3.46}, {"member": "e⁻ + Al(OMe)3 → Al(OMe)2 + OCH3⁻", "ωB97M-V": 3.47, "PBE0-D3(BJ)": 3.21, "r²SCAN-D4": 3.19, "B2GP-PLYP-D3(BJ)": 3.39, "CCSD(T)": 3.43}], "agreement": {"margin": 0.05, "all methods": {"on_each_member's_sign": {"agree": 3, "disagree": 0}, "on_each_pair's_order": {"agree": 0, "disagree": 0, "too_close_to_tell": 3}}, "PBE0-D3(BJ) against ωB97M-V": {"on_each_member's_sign": {"agree": 3, "disagree": 0}, "on_each_pair's_order": {"agree": 0, "disagree": 0, "too_close_to_tell": 3}, "mean_difference": -0.247, "mean_absolute_difference_as_percent_of_the_mean_size": 7.1, "mean_absolute_difference_in_changes_between_members_as_percent_of_their_mean_size": null}, "r²SCAN-D4 against ωB97M-V": {"on_each_member's_sign": {"agree": 3, "disagree": 0}, "on_each_pair's_order": {"agree": 0, "disagree": 0, "too_close_to_tell": 3}, "mean_difference": -0.26, "mean_absolute_difference_as_percent_of_the_mean_size": 7.5, "mean_absolute_difference_in_changes_between_members_as_percent_of_their_mean_size": null}, "B2GP-PLYP-D3(BJ) against ωB97M-V": {"on_each_member's_sign": {"agree": 3, "disagree": 0}, "on_each_pair's_order": {"agree": 0, "disagree": 0, "too_close_to_tell": 3}, "mean_difference": -0.0533, "mean_absolute_difference_as_percent_of_the_mean_size": 1.5, "mean_absolute_difference_in_changes_between_members_as_percent_of_their_mean_size": null}, "CCSD(T) against ωB97M-V": {"on_each_member's_sign": {"agree": 3, "disagree": 0}, "on_each_pair's_order": {"agree": 0, "disagree": 0, "too_close_to_tell": 3}, "mean_difference": -0.03, "mean_absolute_difference_as_percent_of_the_mean_size": 0.9, "mean_absolute_difference_in_changes_between_members_as_percent_of_their_mean_size": null}}}, {"quantity": "the threshold at 0 K of dissociative ionisation, in eV", "methods_and_checks": ["A threshold is the least energy that an electron has to bring for the parts at rest, with no barrier or resonance calculated, and a negative one means that the step gives out energy. Single points in PySCF, in a triple-zeta basis with diffuse functions (quadruple zeta for CCSD(T)), on ωB97X-D3(BJ) structures, with a shared spin–orbit shift and, unless the value is vertical, zero-point energy. A member may never have been made. Each ion has the lowest form that any start reached. Other isomers weren't searched for, and may lie lower. The check that follows covers only the members that are marked as within it. On 16 measured thresholds of dissociative ionisation (of halomethanes, three hydrides and three carbonyls), ωB97M-V is off by a mean of 0.25 eV (2.1%), which passes the limit of 3% that was set beforehand, as do its trends."], "members": [{"member": "e⁻ + AlH2(OMe) → AlH2⁺ + OCH3 + 2 e⁻", "ωB97M-V": 11.93, "PBE0-D3(BJ)": 11.86, "r²SCAN-D4": 11.93, "B2GP-PLYP-D3(BJ)": 12.02, "CCSD(T)": 12.11}, {"member": "e⁻ + AlH(OMe)2 → AlH(OMe)⁺ + OCH3 + 2 e⁻", "ωB97M-V": 11.65, "PBE0-D3(BJ)": 11.57, "r²SCAN-D4": 11.61, "B2GP-PLYP-D3(BJ)": 11.71, "CCSD(T)": 11.8}, {"member": "e⁻ + Al(OMe)3 → Al(OMe)2⁺ + OCH3 + 2 e⁻", "ωB97M-V": 11.64, "PBE0-D3(BJ)": 11.54, "r²SCAN-D4": 11.56, "B2GP-PLYP-D3(BJ)": 11.65, "CCSD(T)": 11.77}], "agreement": {"margin": 0.05, "all methods": {"on_each_member's_sign": {"agree": 3, "disagree": 0}, "on_each_pair's_order": {"agree": 2, "disagree": 0, "too_close_to_tell": 1}}, "PBE0-D3(BJ) against ωB97M-V": {"on_each_member's_sign": {"agree": 3, "disagree": 0}, "on_each_pair's_order": {"agree": 2, "disagree": 0, "too_close_to_tell": 1}, "mean_difference": -0.0833, "mean_absolute_difference_as_percent_of_the_mean_size": 0.7, "mean_absolute_difference_in_changes_between_members_as_percent_of_their_mean_size": 10.3}, "r²SCAN-D4 against ωB97M-V": {"on_each_member's_sign": {"agree": 3, "disagree": 0}, "on_each_pair's_order": {"agree": 2, "disagree": 0, "too_close_to_tell": 1}, "mean_difference": -0.04, "mean_absolute_difference_as_percent_of_the_mean_size": 0.3, "mean_absolute_difference_in_changes_between_members_as_percent_of_their_mean_size": 27.6}, "B2GP-PLYP-D3(BJ) against ωB97M-V": {"on_each_member's_sign": {"agree": 3, "disagree": 0}, "on_each_pair's_order": {"agree": 2, "disagree": 0, "too_close_to_tell": 1}, "mean_difference": 0.0533, "mean_absolute_difference_as_percent_of_the_mean_size": 0.5, "mean_absolute_difference_in_changes_between_members_as_percent_of_their_mean_size": 27.6}, "CCSD(T) against ωB97M-V": {"on_each_member's_sign": {"agree": 3, "disagree": 0}, "on_each_pair's_order": {"agree": 2, "disagree": 0, "too_close_to_tell": 1}, "mean_difference": 0.153, "mean_absolute_difference_as_percent_of_the_mean_size": 1.3, "mean_absolute_difference_in_changes_between_members_as_percent_of_their_mean_size": 17.2}}}, {"quantity": "the threshold at 0 K of dissociative attachment, with the electron on what remains, in eV", "methods_and_checks": ["A threshold is the least energy that an electron has to bring for the parts at rest, with no barrier or resonance calculated, and a negative one means that the step gives out energy. Single points in PySCF, in a triple-zeta basis with diffuse functions (quadruple zeta for CCSD(T)), on ωB97X-D3(BJ) structures, with a shared spin–orbit shift and, unless the value is vertical, zero-point energy. A member may never have been made. Each ion has the lowest form that any start reached. Other isomers weren't searched for, and may lie lower. Thresholds of attachment aren't checked against measurements."], "members": [{"member": "e⁻ + AlH2(OMe) → AlH2⁻ + OCH3", "ωB97M-V": 3.85, "PBE0-D3(BJ)": 3.64, "r²SCAN-D4": 3.71, "B2GP-PLYP-D3(BJ)": 4.04, "CCSD(T)": 3.9}, {"member": "e⁻ + AlH(OMe)2 → AlH(OMe)⁻ + OCH3", "ωB97M-V": 3.74, "PBE0-D3(BJ)": 3.55, "r²SCAN-D4": 3.63, "B2GP-PLYP-D3(BJ)": 3.93, "CCSD(T)": 3.82}, {"member": "e⁻ + Al(OMe)3 → Al(OMe)2⁻ + OCH3", "ωB97M-V": 3.34, "PBE0-D3(BJ)": 3.18, "r²SCAN-D4": 3.25, "B2GP-PLYP-D3(BJ)": 3.52, "CCSD(T)": 3.45}], "agreement": {"margin": 0.05, "all methods": {"on_each_member's_sign": {"agree": 3, "disagree": 0}, "on_each_pair's_order": {"agree": 3, "disagree": 0}}, "PBE0-D3(BJ) against ωB97M-V": {"on_each_member's_sign": {"agree": 3, "disagree": 0}, "on_each_pair's_order": {"agree": 3, "disagree": 0}, "mean_difference": -0.187, "mean_absolute_difference_as_percent_of_the_mean_size": 5.1, "mean_absolute_difference_in_changes_between_members_as_percent_of_their_mean_size": 9.8}, "r²SCAN-D4 against ωB97M-V": {"on_each_member's_sign": {"agree": 3, "disagree": 0}, "on_each_pair's_order": {"agree": 3, "disagree": 0}, "mean_difference": -0.113, "mean_absolute_difference_as_percent_of_the_mean_size": 3.1, "mean_absolute_difference_in_changes_between_members_as_percent_of_their_mean_size": 9.8}, "B2GP-PLYP-D3(BJ) against ωB97M-V": {"on_each_member's_sign": {"agree": 3, "disagree": 0}, "on_each_pair's_order": {"agree": 3, "disagree": 0}, "mean_difference": 0.187, "mean_absolute_difference_as_percent_of_the_mean_size": 5.1, "mean_absolute_difference_in_changes_between_members_as_percent_of_their_mean_size": 2.0}, "CCSD(T) against ωB97M-V": {"on_each_member's_sign": {"agree": 3, "disagree": 0}, "on_each_pair's_order": {"agree": 3, "disagree": 0}, "mean_difference": 0.08, "mean_absolute_difference_as_percent_of_the_mean_size": 2.2, "mean_absolute_difference_in_changes_between_members_as_percent_of_their_mean_size": 11.8}}}]}